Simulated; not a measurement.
{"formula": "Cs2Rb3NaCl6", "space_group": "C2/m", "property": "refractive index and optical absorption", "method": {"name": "r²SCAN+rVV10 by independent particles, moved to HSE06's gap, without excitons, local fields, phonons or spin–orbit coupling", "program": "dft", "known_error": "In our tests on 54 crystals with direct gaps over 1.2 eV, it missed the refractive index measured below the gap by 3% on average, while Abbe numbers were about a quarter too high, and absorption near the edge was often only half the measured."}, "notes": ["The onsets rest on HSE06's gap, which is too narrow in such halides, and leave out excitons, which lower a real edge and so take back part of that error. In our tests on five, that gap lay from 1.5 eV under the measured edge of absorption to 0.3 above it.", "The remaining notes are on the crystal's structure and ground state.", "The gap of a halide in r²SCAN+rVV10 is typically 25 to 35% too narrow, by our tests."], "values": {"refractive_index_at_long_wavelengths": 1.57, "electronic_permittivity": 2.46, "refractive_index_at_589_nm": 1.58, "birefringence_at_long_wavelengths": 0.002, "birefringence_at_589_nm": 0.002, "abbe_number": 49, "onset_of_direct_absorption_at_1_per_μm_eV": 6.19, "onset_above_band_gap_eV": 0.05, "onset_of_direct_absorption_at_10_per_μm_eV": 6.98, "direct_absorption_at_589_nm_per_μm": 0, "efficiency_of_an_ideal_solar_cell_0.5_μm_thick_by_direct_absorption_percent": 0.0}, "structure": {"cell": {"a": 8.097, "b": 13.948, "c": 7.908, "beta": 110.02}, "sites": [["Cs", "4g", 0, 0.1654, 0], ["Rb", "2c", 0, 0, 0.5], ["Rb", "4h", 0, 0.3283, 0.5], ["Na", "2b", 0, 0.5, 0], ["Cl", "4i", 0.289, 0, 0.2412], ["Cl", "8j", 0.2329, 0.3492, 0.247]], "relaxed_in": "r²SCAN+rVV10", "starting_structure": "a calculated one from the Alexandria database"}, "ground_state": {"method": "r²SCAN+rVV10", "program": "dft", "energy_above_hull_meV_per_atom": 56, "magnetic_order": "none"}, "notes_on_the_results": {"notes": ["Every transition is moved up by 0.81 eV, which makes the least direct gap 6.15 eV, as in HSE06. The band gap in HSE06 is 6.13 eV, and without phonons nothing is absorbed between the two.", "The transition across r²SCAN+rVV10's least direct gap, at Γ, is allowed: its Kane energy 2|p|²/m is 1.72 eV, as a mean over polarisations. Another strong transition lies only 0.04 eV higher, and isn't counted.", "The polarisations' onsets lie close together: their spread, from where one reaches 1 per μm to where all do, is 0.04 eV.", "Up to 13 eV, the mean ε₂, smoothed by 0.1 eV, has peaks of 2.8 at 9.1 eV and 3.3 at 11.1 eV."]}, "run_times": {"this_property": ["HSE06 single point with band energies (12 atoms, 18 k-points, bands at 5 k-points): 14 s on 16 vCPUs (Intel Xeon).", "r²SCAN+rVV10 single point with independent-particle optics (12 atoms, 36 k-points, 120 bands, k·p interpolation between the k-points): 64 s on 4 vCPUs (Intel Xeon).", "r²SCAN+rVV10 single point with independent-particle optics (12 atoms, 36 k-points, 1 k-point for the optics, 39 empty bands): 34 s on 4 vCPUs (Intel Xeon).", "Together these used 10 vCPU-minutes."]}}